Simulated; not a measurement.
{"formula": "Si", "space_group": "Fd-3m", "property": "the elastic constants, and the bulk, shear and Young's moduli", "method": {"name": "small strains, starting from the crystal as relaxed in RPBE", "program": "our DFT code", "run_in": "RPBE", "as_run": ["Our DFT code strained the relaxed crystal, in RPBE."], "in_general": "The cell is strained slightly along each independent direction, its atoms are relaxed, and the elastic constants are read from the stresses, in the ground state's own method and magnetic order. The moduli are Hill's means for a dense polycrystal at 0 K. They say how a perfect crystal gives at first, and nothing of when it yields or breaks. Our DFT code, VASP or ABINIT gives the forces and stresses, and our own scripts fit the constants to them. Outside our DFT code they also relax the atoms, and they correct VASP's stress for its cutoff."}, "notes": ["Our DFT code strained the relaxed crystal, in RPBE."], "structure": {"origin_choice": 2, "cell": {"a": 5.502}, "sites": [["Si", "8a", 0.125, 0.125, 0.125]], "relaxed_in": "RPBE", "starting_structure": "a measured one from the Crystallography Open Database"}, "values": {"bulk_modulus_in_GPa": 85, "shear_modulus_in_GPa": 62, "Young's_modulus_in_GPa": 150}, "notes_on_the_results": {"notes": ["Elastic constants in GPa (atoms relaxed under strains of about 1%): C₁₁ = 149, C₁₂ = 52.9, C₄₄ = 73.6.", "A polycrystal, by Hill's mean: bulk modulus 85.0 GPa, shear modulus 62.1 GPa, Young's modulus 150 GPa, Poisson's ratio 0.21."]}, "run_times": {"this_calculation": ["Our DFT code, RPBE relaxation in a fixed cell for the elastic constants, 2 runs (2 atoms, 11×11×11 k-mesh, 3 steps): 4 s each on 4 vCPUs (Intel Xeon)."]}}